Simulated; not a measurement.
{"formula": "Sc4ZrCo", "space_group": "C2/m", "property": "electric field gradients and quadrupole couplings", "method": {"name": "r²SCAN", "program": "dft", "known_error": "In our tests on 74 crystals, none a known magnet or with a U, 83 quadrupole couplings lay typically 10% from the measured ones, but small ones can be far off, and in four salts with nearly degenerate d orbitals Fe's Mössbauer splittings were mostly 1.6 to 3 times too large."}, "notes": ["The gradients are for atoms at rest. Vzz is the tensor's principal value of largest size. A coupling is the size of eQVzz/h, for the isotope's tabulated quadrupole moment Q (Stone, IAEA, INDC(NDS)-0833, 2021). A site's number counts its element's sites in the structure's order.", "The gradients are those of the magnetic state, whose order, uneven filling of the orbitals or slight distortion can give a site a gradient or an asymmetry that the structure's symmetry forbids. Where it makes a site's atoms differ, the largest is given. An NQR line leaves out the hyperfine field of that order, which would split it.", "The remaining notes are on the crystal's structure and ground state.", "r²SCAN puts the magnetic metals Cr, Fe and Co too low in energy beside many of their compounds, so one that has been made can seem unstable, most of all where that element is among its competing phases.", "r²SCAN can give a metal moments that are too large, or that the real one lacks, and can choose the wrong order."], "caution": "Some of these results are doubtful; see the notes after them.", "values": {"sites": {"Sc1": {"Vzz_1e21_V_per_m2": 1.44, "asymmetry": 0.61, "Vzz_axis": "along b", "isotope": "45Sc", "quadrupole_coupling_size_MHz": 7.67, "highest_NQR_line_MHz": 1.58}, "Sc2": {"Vzz_1e21_V_per_m2": 2.48, "asymmetry": 0.11, "Vzz_axis": "at 89° to its shortest bond (to Co)", "isotope": "45Sc", "quadrupole_coupling_size_MHz": 13.2, "highest_NQR_line_MHz": 2.82}, "Zr": {"Vzz_1e21_V_per_m2": 5.31, "asymmetry": 0.3, "isotope": "91Zr", "quadrupole_coupling_size_MHz": 22.6, "highest_NQR_line_MHz": 6.67}, "Co": {"Vzz_1e21_V_per_m2": -3.04, "asymmetry": 0.26, "isotope": "59Co", "quadrupole_coupling_size_MHz": 30.9, "highest_NQR_line_MHz": 6.57}}}, "structure": {"cell": {"a": 11.097, "b": 3.271, "c": 7.613, "beta": 111.46}, "sites": [["Sc", "4i", 0.3337, 0, 0.2056], ["Sc", "4i", 0.3682, 0, 0.6352], ["Zr", "2a", 0, 0, 0], ["Co", "2c", 0, 0, 0.5]], "relaxed_in": "r²SCAN", "starting_structure": "a calculated one from the Alexandria database"}, "ground_state": {"method": "r²SCAN", "program": "dft", "energy_above_hull_meV_per_atom": 57, "magnetic_order": "ferrimagnetic"}, "notes_on_the_results": {"notes": ["At Zr and Co, a coarser mesh of k-points may change the gradient by up to a quarter, or by 0.04 × 10²¹ V/m² where it is small."]}, "run_times": {"this_property": ["r²SCAN single point with electric field gradients, with its SCF unconverged, 2 runs (6 atoms, 3,159 k-points, spin-polarised): 8.5 to 17 min each on 16 vCPUs (AMD EPYC).", "r²SCAN single point with electric field gradients (6 atoms, 3,159 k-points, spin-polarised): 5.2 min on 32 vCPUs (AMD EPYC).", "r²SCAN single point with electric field gradients (6 atoms, 1,470 k-points, spin-polarised): 6.4 min on 16 vCPUs (AMD EPYC).", "Together these used 11 vCPU-hours."]}}